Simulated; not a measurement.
{"formula": "MnFeAl", "space_group": "I4mm", "property": "a calculation that gave no result", "of": {"calculation": "magnetocrystalline anisotropy", "settings": {"functional": "r2SCAN", "self-consistent": false}}, "method": {"name": "magnetocrystalline anisotropy, for the crystal as relaxed in r²SCAN", "program": "dft"}, "notes": ["The remaining notes are on the crystal's structure and ground state.", "r²SCAN puts the magnetic metals Cr, Fe and Co too low in energy beside many of their compounds, so one that has been made can seem unstable, most of all where that element is among its competing phases.", "r²SCAN can give a metal moments that are too large, or that the real one lacks, and can choose the wrong order.", "r²SCAN's large moments on Mn made several metals' volumes over 5% too large in our tests."], "caution": "The crystal's structure or ground state is in some doubt; see the notes after the results.", "structure": {"cell": {"a": 3.054, "c": 8.542}, "sites": [["Mn", "2a", 0, 0, 0], ["Fe", "2a", 0, 0, 0.337], ["Al", "2a", 0, 0, 0.6789]], "relaxed_in": "r²SCAN", "starting_structure": "a calculated one from the Alexandria database"}, "ground_state": {"method": "r²SCAN", "program": "dft", "energy_above_hull_meV_per_atom": 96, "magnetic_order": "ferromagnetic"}, "notes_on_the_results": {"notes": ["The anisotropy is not settled, since the finest k-mesh gives K = −0.70 MJ/m³, but only to within about 0.51. Spin–orbit coupling is added to the collinear state by second variation. In r²SCAN the spin moments within atomic spheres are Mn 3.35, Fe 2.57, Al −0.13 μB. The net spin moment gives μ₀M = 1.65 T. The magnetic atoms are taken to be those of Mn and Fe. The finest k-mesh has 23,328 points, with 36 empty bands and a smearing of 0.1 eV.", "The remaining notes are on the crystal's structure and ground state.", "The crystal's relaxation moved far from the starting structure.", "The search of magnetic orders also led to another form, with space group Imm2 and 13.26 Å³ per atom, which is 29 meV per atom lower.", "Another structure of this formula, one from Alexandria in space group P4/nmm, lies 52 meV per atom below the crystal."]}, "run_times": {"this_calculation": ["r²SCAN single point with force-theorem magnetic anisotropy, 2 runs (3 atoms, 864 k-points, spin-polarised): 38 s and 1.7 min (6,912-point k-mesh for the non-self-consistent bands) on 4 vCPUs (AMD EPYC).", "r²SCAN single point with force-theorem magnetic anisotropy (3 atoms, 864 k-points, 23,328-point k-mesh for the non-self-consistent bands, spin-polarised): 76 s on 16 vCPUs (AMD EPYC).", "pymatgen, Ewald sums of magnetic dipoles: 1 s on 4 vCPUs (AMD EPYC).", "Together these used 30 vCPU-minutes."]}}